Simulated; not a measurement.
{"film": "amorphous Ga–Zn oxide (Ga:Zn = 1:2)", "defect": "a proton", "series": "Protons in whole cells of amorphous In–Ga–Zn oxides, from film to film", "method": "Plane-wave PAW DFT in our DFT code, at the one k-point (¼, ¼, ¼) and at the film's own fixed lattice. r²SCAN found the structures, with the middle of a smooth cutoff at 330 eV in the searches and then at 540 eV. HSE06, DD-PBE0 and HISS are single points at those structures, at 510 eV. DD-PBE0 has 1/ε∞ = 0.302 of exact exchange, by the film's calculated ε∞, and HISS is a double range-separated hybrid. An even number of electrons was relaxed without spin, and then tested for a lower magnetic state in r²SCAN, but not in the hybrids. \"HSE06, relaxed\" has each structure converged again in HSE06. The search alone was at the k-point (½, ½, ½). A site is named by the metals about its O in the perfect film. The proton was relaxed from three starts on every O, and from more on the lower ones, with no anneal of the film. The hydride was relaxed in holes throughout the cell, and again about the lowest. A minimum or a hop wasn't kept if its atoms that move over 0.5 Å are 20 or more, and form a chain across the cell, and so join their own images. A glass can relax for good when it's disturbed. So at low or limiting minima the defect was undone and the film relaxed, and any gain of over 0.05 eV was added back there, and at each minimum that is nearer to that film than to the first. That test can miss a gain, so a low site may still owe some of its depth to one. It can also find a gain that a form hadn't taken, which puts that form too high. At −1, H was also searched throughout the cell as a hydroxyl beside two electrons that metals trap, mostly by drawing two metals together as the O between them made way. That search was at (¼, ¼, ¼), and passed over any form whose undoing left the glass itself lower. Each such form has its own correction for images. It had no hops, so how fast it arises is unknown. The table's energies are r²SCAN single points at 540 eV on the search's structures. An O's lowest minimum may also be one that the search for hops came upon, and the low sites were searched hardest. The cell's lowest were relaxed again at 540 eV. A linear fit of ours, of the hybrids' energies to interatomic distances, then picked any further minima of charge +1 that a hybrid might put under the lowest, and up to three of those were converged too. One was passed over if it lay in another relaxed film, or if its own or a neighbour's undoing showed a gain in r²SCAN, or by that fit one of over half its depth in a hybrid. No value is the fit's. A formation energy has the Fermi level at the same method's conduction edge, with the atoms at rest, counts O from ½O₂ and H from ½H₂, and has Kumagai and Oba's correction for a charge's images, as the mean over the cell's converged structures at that charge. The level is the Fermi level at which the lowest forms that were found at the two charges tie, wherever they lie in the cell. It's counted from that edge, so one in the gap is negative. Lengths, charges and harmonic wavenumbers are r²SCAN's. In, Ga and Zn count as bonded to O within 2.65, 2.35 and 2.5 Å, and to H within 2.45, 2.2 and 2.25. A bond to O is broken or made if it passes that by 0.15 Å on both sides.", "film's_making": "The film is modelled by 7 cubic, periodic and stoichiometric cells of 156 atoms, with no surface and no hydrogen of their own. A learned potential cooled each from a melt, at 30 K/ps from 1,900 to 700 K, at no pressure. Most compositions were cooled more slowly, but those like this one then tend to crystallise. 1 more of this film's cells was dropped for beginning to crystallise. r²SCAN relaxed the cells to zero pressure, though a cube keeps a shear stress of about 1 GPa, and aged them: it put a vacancy (neutral, and +2) or a proton at each O, or a hydride beside each metal atom, relaxed, undid that and relaxed again, and kept any form that was over 0.04 eV lower with no O–O or metal–metal bond. A wider search can still find lower ones. A sputtered or ALD film isn't made so, and its structure may differ.", "known_errors": "In six cells of different compositions, r²SCAN's search for the proton went on with more starts at every O and about 70% more hops, which lowered the lowest site in one, by 0.06 eV. An anneal by a learned potential, of 32 ps at up to 900 K, then led to a deeper site in two, by 0.12 and 0.18 eV (9 and 15% of the long-range barrier), or in all six, by up to 0.5, if changes that span the cell count. None of those cells was of lowered density. Some of a site's depth in a hybrid may be a gain of the film's that r²SCAN lacks. The remaining tests were of defects at single sites in such films. Forms in five compositions were relaxed again in cells eight times as large, in r²SCAN at the lower cutoff and with no new search. Some bare vacancies then gave their electrons to the band, and fell by 0.4 to 1.5 eV (30% of r²SCAN's gap or more), so the small cell can hold forms that a film wouldn't. They were all three neutral ones whose filled level lay within 0.3 eV of the conduction edge, three of 13 from there to 0.7, and seven of nine at +1 within 0.6, but none of 13 deeper forms. With electrons kept at the defect, 39 levels moved by 0.05 eV (root mean square; 4% of that gap), and 81 formation energies by 0.06, but 20 others, in which more than five atoms move over 0.5 Å, by 0.18 (15%). At the same structures, 16 r²SCAN levels differed in VASP by 0.04 eV, and 40 formation energies by 0.07 (root mean squares; 3 and 5% of the gap). From each method's conduction edge, 29 levels lay on average 0.57 eV higher in r²SCAN than in the RPA with G₀W₀'s edge, and 0.40 higher in HSE06 (19 and 14% of G₀W₀'s gap). DD-PBE0's and HISS's differed from the RPA's by 2 and 5% of it (root mean squares), though their gaps are 17% wider. Those tests were made before the hydroxyl was searched at −1. With about twice the starts its energy stayed within 0.05 eV at 17 of 24 sites, fell at six, by up to 0.3 eV (about 25% of r²SCAN's gap), and rose at one, by 0.4. A site then also starts from the whole cell's other minima, which lowered about one in eight, by a median of 0.3 eV and up to 1.2. Others may be missed by as much. In cells eight times as large, 20 forms with two electrons trapped beside one H were relaxed again too. Five of the nine whose filled level lay over r²SCAN's conduction edge or within 0.3 eV of it gave them to the band, but none of 11 deeper ones. With their electrons kept, their levels moved by 0.05 eV (root mean square; 3% of r²SCAN's gap). With the hydroxyl, 13 r²SCAN levels differed in VASP by 0.02 eV (2% of the gap), and 11 lay on average 0.57 eV over the RPA's, HSE06's 0.36 over, DD-PBE0's 0.04 under and HISS's 0.06 over (19, 12, 1 and 2% of G₀W₀'s gap). The correction for images puts its whole charge at the H, which by a model of two point charges lowers its level by about 0.02 eV.", "lab_check": "We found no measured thermodynamic level or formation energy of this defect in an amorphous film, so those and their trends with composition are unchecked. r²SCAN and HSE06 make H a shallow donor in crystalline ZnO, In₂O₃ and β-Ga₂O₃, as H or muonium is observed to be, while DD-PBE0 and HISS put its (+1/−1) level 0.3 eV under β-Ga₂O₃'s conduction edge. In dense amorphous InGaZnO₄ each method makes the lowest H⁺ stabler than the lowest H⁻ up to the conduction edge, in all eight cells, and in HSE06 no neutral atom was stable at any of 58 sites, as measured carriers and muons imply. A hydroxyl beside two trapped electrons, which was searched after that check, is stabler than the cell's lowest H⁺ at the edge in one of them in DD-PBE0 and HISS, and in none in r²SCAN or HSE06. With no bar set, H⁻'s filled level there (at the 50 or so sites where it stood out from the valence band) was on average 27% shallower in HSE06 than a measured state that grows with H but may be OH's, and 3 to 6% deeper in HISS and DD-PBE0. Five of hydrogen's harmonic wavenumbers in crystalline ZnO and In₂O₃ were 5.3% from measured ones in r²SCAN (root mean square, with the stretches' anharmonicity taken out), which just misses our bar of 5%. HSE06's gap of amorphous InGaZnO₄ is 21% under measured ones, and DD-PBE0's and HISS's are 8 to 9% over.", "cell": {"name": "cell 5", "atoms": "Ga24 Zn48 O84", "side_Å": 12.67, "film's_density_g/cm³": 5.14, "defects_per_cm³": "5e+20"}, "table_in_r²SCAN": {"columns": "the O and its metals; and at its lowest minimum, H's distances to that O and to the next in Å, the furthest move of an atom of the film in Å, and the energy. Energies are in eV, over the table's lowest.", "rows": ["72 GaZn3 0.974 2.27 1.2 0.90", "73 GaZn2 0.991 1.70 0.3 0.15", "74 GaZn3 0.982 2.10 1.7 0.88", "75 Ga2Zn 0.974 1.96 1.1 0.64", "76 GaZn3 0.990 1.69 1.7 0.75", "77 GaZn2 0.988 1.84 1.8 0.83", "78 Ga2Zn2 0.978 2.21 1.7 0.99", "79 GaZn3 0.970 2.51 0.7 0.78", "80 GaZn3 1.034 1.52 0.8 0.50", "81 Ga2Zn 1.021 1.61 0.9 0.94", "82 GaZn3 0.967 2.71 1.0 1.35", "83 GaZn2 0.987 1.78 1.5 0.00", "84 GaZn3 0.990 1.76 0.7 0.78", "85 GaZn2 0.967 3.09 1.3 0.69", "86 Ga2Zn 0.998 2.00 0.5 1.77", "87 GaZn3 0.975 1.95 0.6 0.59", "88 GaZn2 1.013 1.66 0.6 0.74", "89 GaZn2 0.976 2.49 0.3 0.52", "90 GaZn2 0.970 2.79 0.2 0.91", "91 GaZn2 0.977 2.13 0.5 0.76", "92 Ga2Zn 1.005 1.58 1.2 0.57", "93 Ga2Zn 0.991 1.83 0.6 0.72", "94 Ga2Zn 0.982 2.02 0.5 1.01", "95 Zn4 0.971 2.68 1.4 0.68", "96 Ga2Zn2 0.974 2.04 1.1 0.55", "97 GaZn3 0.968 2.53 0.8 0.73", "98 Zn4 0.976 2.13 0.6 1.23", "99 GaZn3 0.990 1.84 1.4 1.22", "100 GaZn2 0.974 2.79 0.9 0.79", "101 Zn5 0.992 1.69 0.7 0.71", "102 GaZn2 1.003 1.67 1.0 0.54", "103 GaZn3 0.975 2.17 1.1 1.15", "104 GaZn3 0.976 2.25 0.8 1.10", "105 GaZn2 1.024 1.52 0.4 0.28", "106 GaZn2 0.978 2.09 0.9 0.72", "107 Ga3 1.022 1.61 0.4 1.14", "108 GaZn3 0.987 1.75 2.0 0.30", "109 Ga2Zn2 0.978 2.28 0.6 1.19", "110 Zn4 0.967 2.46 1.1 1.07", "111 GaZn2 0.989 1.89 1.2 0.53", "112 GaZn3 0.970 2.58 1.1 0.66", "113 GaZn2 1.056 1.43 0.3 0.33", "114 Ga2Zn2 0.975 2.22 1.0 1.61", "115 GaZn3 0.975 2.15 0.9 0.81", "116 Ga2Zn 1.058 1.43 0.4 1.02", "117 GaZn2 1.005 1.58 0.9 0.69", "118 Zn4 1.004 1.70 1.1 0.53", "119 Ga2Zn 0.969 2.39 1.2 0.87", "120 Ga2Zn2 0.977 2.31 1.2 1.00", "121 GaZn3 0.969 2.61 0.8 0.80", "122 GaZn3 0.990 1.81 1.0 1.15", "123 GaZn2 0.969 2.36 0.3 1.13", "124 Zn4 0.983 1.91 1.0 0.80", "125 Ga2Zn 0.986 1.78 0.2 1.09", "126 GaZn2 1.007 1.61 1.0 0.43", "127 Zn4 0.995 1.78 0.8 0.72", "128 Ga3 0.988 1.88 0.5 0.57", "129 GaZn3 1.041 1.49 1.5 0.34", "130 Zn3 0.984 1.99 0.4 0.67", "131 Ga2Zn2 0.973 2.36 1.6 0.51", "132 Ga2Zn 0.974 2.59 0.5 1.12", "133 Ga2Zn 0.972 2.41 1.1 0.71", "134 GaZn3 0.979 2.17 1.2 1.04", "135 Zn4 0.978 2.03 0.7 0.93", "136 Ga2Zn 0.972 2.48 0.2 1.04", "137 Ga3 0.990 1.76 0.5 0.36", "138 GaZn3 0.972 2.31 0.4 1.25", "139 GaZn2 0.974 2.44 0.3 0.69", "140 Ga2Zn2 0.983 1.82 1.6 0.59", "141 Ga2Zn 0.997 1.59 0.9 0.82", "142 GaZn3 0.971 2.16 0.9 1.13", "143 GaZn3 0.986 2.08 1.8 0.98", "144 GaZn2 1.028 1.58 1.0 0.72", "145 GaZn3 0.975 2.22 0.9 1.20", "146 GaZn2 0.973 2.34 0.9 1.29", "147 Zn4 0.966 2.55 0.5 0.19", "148 GaZn2 0.975 2.45 1.4 0.56", "149 Ga3 1.014 1.56 0.3 0.91", "150 GaZn2 0.995 1.82 0.3 0.11", "151 Zn4 0.996 1.79 0.8 1.04", "152 GaZn3 0.976 2.30 1.0 1.69", "153 Ga2Zn 0.964 3.04 0.6 0.99", "154 GaZn2 0.976 1.95 0.9 0.79", "155 Ga2Zn 1.042 1.44 1.2 1.00"], "mean_eV": 0.82, "standard_deviation_eV": 0.33, "mean_by_metals_eV": {"GaZn2": "0.62 at 23 sites", "Ga3": "0.75 at 4 sites", "Zn4": "0.80 at 9 sites", "Ga2Zn2": "0.92 at 7 sites", "GaZn3": "0.92 at 24 sites", "Ga2Zn": "0.95 at 15 sites"}}, "cell's_gap_eV": {"r²SCAN": 1.56, "HSE06": 2.77, "DD-PBE0": 3.98, "HISS": 3.66, "HSE06, relaxed": 2.79}, "lowest_at_charge_+1": [{"site": "O 83 (GaZn2)", "its_metals_in_the_perfect_film_(and_how_many_O_each_has)": "Ga at 1.83 Å (4 O), Zn at 1.85 Å (4 O), Zn at 1.92 Å (3 O)", "hydrogen_is": "a hydroxyl", "hydrogen": [{"nearest_O_Å": 0.987, "next_O_Å": 1.78, "between_those_O_Å": 2.73, "nearest_O's_metals": "Ga at 1.85 Å (4 O), Zn at 1.87 Å (4 O)", "Bader_charge_e": 0.64}], "H's_wavenumbers_cm⁻¹": [3280, 1100, 727], "film's_change": {"furthest_move": "Zn by 1.51 Å", "move_over_0.5_Å": "2 Zn", "bonds_broken": "2 Zn–O", "bonds_made": "2 Zn–O"}, "atoms_within_3.5_Å_xyz": "H 0.00 0.00 0.00; O 0.97 0.04 0.17; O -1.72 -0.45 0.19; Ga 1.45 -1.07 1.58; Zn 2.09 1.52 -0.04; Zn -1.55 -1.14 2.00; Zn -2.61 1.21 -0.15; O 0.20 -0.81 2.89; O 0.75 -1.92 -2.21; O 1.17 -2.72 0.76; Ga 0.27 -3.05 -0.81; Ga -2.69 -1.57 -1.03; O 0.98 3.00 -0.96", "formation_energy_eV": {"r²SCAN": -0.83, "HSE06": -0.58, "DD-PBE0": -0.06, "HISS": -0.21, "HSE06, relaxed": -0.56}}, {"site": "O 83 (GaZn2)", "its_metals_in_the_perfect_film_(and_how_many_O_each_has)": "Ga at 1.83 Å (4 O), Zn at 1.85 Å (4 O), Zn at 1.92 Å (3 O)", "hydrogen_is": "a hydroxyl", "hydrogen": [{"nearest_O_Å": 0.98, "next_O_Å": 1.95, "between_those_O_Å": 2.87, "nearest_O's_metals": "Ga at 1.87 Å (4 O), Zn at 1.89 Å (4 O)", "Bader_charge_e": 0.63}], "H's_wavenumbers_cm⁻¹": [3450, 1060, 674], "film's_change": {"furthest_move": "Zn by 0.86 Å", "move_over_0.5_Å": "1 Zn", "bonds_broken": "1 Zn–O", "bonds_made": "1 Zn–O"}, "atoms_within_3.5_Å_xyz": "H 0.00 0.00 0.00; O 0.95 0.05 0.24; O -1.87 -0.46 0.33; Ga 1.28 -1.02 1.73; Zn 1.98 1.63 0.18; O 0.29 -1.86 -1.79; Zn -1.72 -1.08 2.17; Zn -2.71 1.24 0.04; O 0.87 -2.68 1.00; O 0.03 -0.68 3.01; Ga -0.09 -3.12 -0.50; Zn 2.08 -1.54 -1.95; O 0.86 3.09 -0.75; Ga -2.92 -1.54 -0.86", "formation_energy_eV": {"r²SCAN": -0.81, "HSE06": -0.53, "DD-PBE0": -0.03, "HISS": -0.19, "HSE06, relaxed": -0.52}}], "lowest_H⁻_at_charge_−1,_from_151_starts": [{"hydrogen_is": "H on metal", "hydrogen": [{"nearest_O_Å": 2.793, "its_metals": "Zn at 1.62 Å (3 O), Zn at 1.70 Å (3 O)", "Bader_charge_e": -0.41}], "H's_wavenumbers_cm⁻¹": [1568, 1218, 485], "film's_change": {"furthest_move": "O by 0.88 Å", "move_over_0.5_Å": "1 O and 1 Zn", "bonds_broken": "1 Zn–O", "bonds_made": "1 Zn–O"}, "atoms_within_3.5_Å_xyz": "H 0.00 0.00 0.00; Zn 1.07 0.33 -1.17; Zn 0.36 -1.60 0.48; O -1.25 -2.06 1.42; O 0.50 2.05 -1.89; O 0.30 -2.62 -1.18; O 1.98 -1.35 1.69; O 2.88 0.43 -0.42; O -2.80 0.51 0.77; Ga -1.67 1.31 2.07; Zn 1.74 0.49 2.36; O -0.90 2.65 1.18; O -0.16 0.63 2.97; Zn -2.87 -1.45 0.50; O 1.23 -0.33 -3.01; Zn -0.53 3.21 -0.67; Zn -1.12 1.44 -2.94", "formation_energy_eV": {"r²SCAN": -0.1, "HSE06": -0.25, "DD-PBE0": -0.76, "HISS": -0.63, "HSE06, relaxed": -0.27}}, {"hydrogen_is": "H on metal", "hydrogen": [{"nearest_O_Å": 2.61, "its_metals": "Zn at 1.66 Å (3 O), Ga at 1.66 Å (3 O)", "Bader_charge_e": -0.46}], "H's_wavenumbers_cm⁻¹": [1795, 898, 598], "film's_change": {"furthest_move": "O by 2.00 Å", "move_over_0.5_Å": "3 O and 2 Zn", "bonds_broken": "1 Ga–O and 3 Zn–O", "bonds_made": "5 Zn–O"}, "atoms_within_3.5_Å_xyz": "H 0.00 0.00 0.00; Zn 0.01 1.66 0.00; Ga 1.05 -1.18 0.52; O 0.92 -2.23 -1.00; O 0.19 -1.85 1.98; O -1.64 2.05 0.86; O 2.75 -0.63 0.77; Zn 1.09 -0.93 -2.59; O 2.05 0.62 -2.05; O 1.77 2.35 0.48; Zn 2.96 0.98 -0.30; O -0.02 2.90 -1.59; Ga -1.67 -2.03 2.07; O -2.07 -2.63 0.38; O -0.33 0.34 -3.40; Zn -0.91 -3.13 -1.14", "formation_energy_eV": {"r²SCAN": 0.16, "HSE06": -0.04, "DD-PBE0": -0.56, "HISS": -0.45, "HSE06, relaxed": -0.05}}], "level_(+1/−1)_with_H⁻_alone_at_−1,_from_the_conduction_edge_eV": {"r²SCAN": 0.36, "HSE06": 0.16, "DD-PBE0": -0.35, "HISS": -0.21, "HSE06, relaxed": 0.15}, "methods_agree_on_its_sign": false, "lowest_hydroxyls_beside_two_trapped_electrons_at_charge_−1,_from_358_starts": [{"hydrogen_is": "a hydroxyl", "hydrogen": [{"nearest_O_Å": 0.968, "next_O_Å": 2.7, "between_those_O_Å": 2.83, "nearest_O's_metals": "Zn at 2.04 Å (4 O), Zn at 2.06 Å (4 O), Zn at 2.08 Å (3 O)", "Bader_charge_e": 0.57}], "trapped_electrons": {"of_the_highest_filled_level": "Zn with 3 O has 24% (and gains 0.57 e), Zn with 3 O has 23% (and gains 0.48 e)", "closest_of_those_metals": "Zn–Zn at 2.36 Å, against 2.91 in the perfect film"}, "H's_wavenumbers_cm⁻¹": [3711, 770, 730], "film's_change": {"furthest_move": "O by 1.82 Å", "move_over_0.5_Å": "1 O and 1 Zn", "bonds_broken": "1 Zn–O", "bonds_made": "1 Zn–O"}, "atoms_within_3.5_Å_xyz": "H 0.00 0.00 0.00; O -0.07 0.68 -0.69; Zn 1.47 0.33 -1.97; Zn -1.84 0.34 -1.69; Zn -0.08 2.60 0.10; O 1.14 -1.58 -1.87; O -2.25 -1.48 -1.24; O -0.57 -0.32 2.93; O -1.65 2.24 1.17; Zn -0.80 -2.59 -1.71; O 1.92 -2.21 1.36; Ga -1.46 1.24 2.62; Zn 0.65 -1.75 2.72; Zn 1.59 -2.91 -0.39; O 3.09 1.05 -1.18", "formation_energy_eV": {"r²SCAN": -0.26, "HSE06": -0.46, "DD-PBE0": -0.95, "HISS": -0.75, "HSE06, relaxed": -0.48}, "notes": ["The film doesn't go back once this form is undone, but in r²SCAN stays 0.08 eV over where it began, which could hide a gain of its own."]}, {"hydrogen_is": "a hydroxyl", "hydrogen": [{"nearest_O_Å": 0.975, "next_O_Å": 1.86, "between_those_O_Å": 2.8, "nearest_O's_metals": "Zn at 1.94 Å (4 O), Zn at 2.04 Å (3 O), Zn at 2.15 Å (4 O)", "Bader_charge_e": 0.6}], "trapped_electrons": {"of_the_highest_filled_level": "Ga with 3 O has 23% (and gains 0.80 e), Zn with 3 O has 18% (and gains 0.36 e)", "closest_of_those_metals": "Ga–Zn at 2.37 Å, against 2.99 in the perfect film"}, "H's_wavenumbers_cm⁻¹": [3501, 967, 823], "film's_change": {"furthest_move": "O by 2.68 Å", "move_over_0.5_Å": "2 O and 4 Zn", "bonds_broken": "1 Ga–O and 4 Zn–O", "bonds_made": "6 Zn–O"}, "atoms_within_3.5_Å_xyz": "H 0.00 0.00 0.00; O 0.92 -0.32 0.02; O -1.77 0.30 0.47; Ga -0.93 1.18 1.93; Zn 1.97 0.08 -1.56; Zn 1.00 -2.28 0.59; O -0.17 2.49 0.99; Zn 2.19 0.23 1.67; Zn -2.42 -1.43 -0.10; O 0.58 0.49 2.79; Ga -2.51 1.33 -0.98; Zn 0.27 2.91 -0.89; O 1.30 1.82 -2.14; O -1.29 2.30 -1.91; O 1.12 -3.00 -1.20", "formation_energy_eV": {"r²SCAN": -0.06, "HSE06": -0.23, "DD-PBE0": -0.7, "HISS": -0.45, "HSE06, relaxed": -0.24}, "notes": ["The film doesn't go back once this form is undone, but in r²SCAN stays 2.57 eV over where it began, which could hide a gain of its own."]}, {"hydrogen_is": "a hydroxyl", "hydrogen": [{"nearest_O_Å": 0.971, "next_O_Å": 2.35, "between_those_O_Å": 2.88, "nearest_O's_metals": "Zn at 2.05 Å (4 O), Zn at 2.11 Å (4 O), Zn at 2.19 Å (3 O)", "Bader_charge_e": 0.57}], "trapped_electrons": {"of_the_highest_filled_level": "Zn with 3 O has 15% (and gains 0.41 e), Zn with 3 O has 13% (and gains 0.39 e), Zn with 3 O has 13% (and gains 0.36 e)", "closest_of_those_metals": "Zn–Zn at 2.41 Å, against 2.91 in the perfect film"}, "H's_wavenumbers_cm⁻¹": [3676, 870, 684], "film's_change": {"furthest_move": "Zn by 1.57 Å", "move_over_0.5_Å": "3 Zn and 2 O", "bonds_broken": "3 Zn–O", "bonds_made": "2 Zn–O"}, "atoms_within_3.5_Å_xyz": "H 0.00 0.00 0.00; O 0.11 0.96 -0.05; Zn 1.86 0.85 1.12; O 1.53 -1.05 1.43; Zn 1.37 1.56 -1.56; Zn -1.58 1.68 -1.25; O -2.06 -1.39 1.60; O 1.67 -0.11 -2.54; Ga -2.92 0.17 1.26; O 3.02 1.12 -0.41; Zn -0.86 -2.82 1.37; O -3.10 1.01 -0.30; O 0.42 -3.27 0.01; O -1.59 0.53 -2.88; Ga 2.00 -2.62 0.61; Zn -0.04 -0.63 -3.29", "formation_energy_eV": {"r²SCAN": -0.03, "HSE06": -0.18, "DD-PBE0": -0.64, "HISS": -0.37, "HSE06, relaxed": -0.21}}], "that_level_with_the_lower_of_H⁻_and_a_hydroxyl_beside_two_trapped_electrons_eV": {"r²SCAN": 0.28, "HSE06": 0.06, "DD-PBE0": -0.44, "HISS": -0.27, "HSE06, relaxed": 0.04}, "methods_agree_on_that_one's_sign": false, "notes": ["The defect was undone at 72 minima of charge +1, and the film gained under 0.05 eV at each."], "run_times": ["rough r²SCAN relaxations of a search, in our DFT code, 165 runs (156 to 157 atoms): 55 to 2,654 s each on 4 vCPUs (AMD EPYC, Intel Xeon).", "r²SCAN single points at the search's sites, with the search for lower states, in our DFT code, 5 runs (157 atoms): 13 to 111 s each on one H100.", "r²SCAN relaxation and single point, in our DFT code, 15 runs (156 to 157 atoms): 117 to 510 s each on 8 vCPUs (AMD EPYC, Intel Xeon).", "single points in HSE06, DD-PBE0, HISS, with the search for lower states, in our DFT code, 27 runs (156 to 157 atoms): 36 to 74 s each on one H100.", "HSE06 relaxation and single point, in our DFT code, 11 runs (156 to 157 atoms): 21 to 34 s each on one H100.", "single points in r²SCAN, HSE06, DD-PBE0, HISS, with the search for lower states, in our DFT code (156 atoms): 116 s on one H100.", "single points in HSE06, with the search for lower states, in our DFT code (156 atoms): 42 s on one H100.", "the whole cell's rough r²SCAN force constants, by finite differences, in our DFT code, 23 runs (157 atoms): 104 to 147 s each on one H100.", "r²SCAN saddle search and single point, in our DFT code, 16 runs (157 atoms): 174 to 934 s each on 8 vCPUs (AMD EPYC, Intel Xeon).", "HSE06 saddle search and single point, in our DFT code, 15 runs (157 atoms): 23 to 44 s each on one H100.", "the molecule H₂ in each method, in our DFT code (2 atoms): 42 s on one H200.", "r²SCAN force constants by finite differences, in our DFT code, 12 runs (157 atoms): 149 to 1,407 s each on 8 vCPUs (AMD EPYC, Intel Xeon).", "single points in HSE06, DD-PBE0, HISS, with the search for lower states, in our DFT code, 2 runs (157 atoms): 599 to 615 s each on 16 vCPUs (AMD EPYC).", "HSE06 relaxation and single point, in our DFT code, 2 runs (157 atoms): 317 to 335 s each on 16 vCPUs (AMD EPYC)."]}